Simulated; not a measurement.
{"formula": "Mn3O4", "space_group": "I4_1/amd", "property": "the elastic constants, and the bulk, shear and Young's moduli", "method": {"name": "small strains, starting from the crystal as relaxed in PBE", "program": "our DFT code", "run_in": "PBE", "as_run": ["Our DFT code strained the relaxed crystal, in PBE."], "by_quantity": ["bulk modulus: PBE, Hill's mean"], "in_general": "The cell is strained slightly along each independent direction, its atoms are relaxed, and the elastic constants are read from the stresses, in the ground state's own method and magnetic order. The moduli are Hill's means for a dense polycrystal at 0 K. They say how a perfect crystal gives at first, and nothing of when it yields or breaks. Our DFT code, VASP or ABINIT gives the forces and stresses, and our own scripts fit the constants to them. Outside our DFT code they also relax the atoms, and they correct VASP's stress for its cutoff."}, "notes": ["Our DFT code strained the relaxed crystal, in PBE."], "structure": {"origin_choice": 2, "cell": {"a": 5.754, "c": 9.57}, "sites": [["Mn", "4a", 0, 0.75, 0.125], ["Mn", "8d", 0, 0, 0.5], ["O", "16h", 0, 0.026, 0.2546]], "relaxed_in": "PBE", "starting_structure": "a measured one from the Crystallography Open Database"}, "values": {"bulk_modulus_in_GPa": 117, "shear_modulus_in_GPa": 42, "Young's_modulus_in_GPa": 112}, "notes_on_the_results": {"notes": ["Elastic constants in GPa (atoms relaxed under strains of about 1%, x along a and y in the plane of a and b, averaged over magnetic domains): C₁₁ = 237, C₁₂ = 85.6, C₁₃ = 85.3, C₃₃ = 125, C₄₄ = 41.8, C₆₆ = 26.1.", "A polycrystal, by Hill's mean: bulk modulus 117 GPa, shear modulus 41.9 GPa, Young's modulus 112 GPa, Poisson's ratio 0.34."]}, "run_times": {"this_calculation": ["Our DFT code, PBE relaxation in a fixed cell for the elastic constants, 7 runs (14 atoms, 7×7×7 k-mesh, spin-polarised): from 39 s (2 steps) to 2.8 min (5 steps) on 16 vCPUs (AMD EPYC), summing to 15 min."]}}